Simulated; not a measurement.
{"formula": "SrCu2TiS4", "space_group": "I222", "property": "Pockels effect", "method": {"name": "r²SCAN perturbation theory for χ⁽²⁾, the Raman tensors, the Born charges and the vibrations at Γ, in a clamped cell at 0 K and at low optical frequency", "program": "The DFT code, with our own scripts for combining those by Veithen, Gonze and Ghosez's formula", "known_error": "The error of these figures isn't known, since our tests against measurement counted no such run."}, "notes": ["Copper's filled 3d levels lie too high in r²SCAN, which often makes the gap far too narrow, so the electrons' response may be several times too large.", "The remaining notes are on the crystal's structure and ground state.", "r²SCAN puts Cu's and Ag's filled d levels too high, so such a compound's gap is typically 0.6 to 1.1 eV too narrow, and can close."], "caution": "Some of these results are doubtful; see the notes after them.", "structure": {"cell": {"a": 6.069, "b": 7.102, "c": 7.888}, "sites": [["Sr", "2a", 0, 0, 0], ["Cu", "4j", 0, 0.5, 0.1592], ["Ti", "2c", 0, 0, 0.5], ["S", "8k", 0.2113, 0.1852, 0.3281]], "relaxed_in": "r²SCAN", "starting_structure": "a calculated one from the Alexandria database"}, "values": {"largest_r_pm_per_V": null, "largest_n3r_pm_per_V": null, "largest_n3r_over_the_permittivity_along_the_field_pm_per_V": null}, "ground_state": {"method": "r²SCAN", "program": "dft", "energy_above_hull_meV_per_atom": 81, "magnetic_order": "none"}, "notes_on_the_results": {"notes": ["This run failed a check, so its figures are only in these notes, as calculated, and aren't given as values. In r²SCAN the least direct gap is only 0.52 eV, under our limit of 0.7 eV, below which a response of third order depends strongly on the gap, and may not be converged.", "No r is given. A vibration at Γ is imaginary, at 53i cm⁻¹, so in r²SCAN the crystal would distort, unless zero-point motion or heat holds it. The ions' response is given only at a minimum. That vibration's kinetic energy is 77% Cu and 17% S. Moving the atoms along the vibration at 53i cm⁻¹ would lower the space group to C2.", "The electrons' response keeps r²SCAN's own gap, which is about 0.5 eV on its k-mesh, though a mesh can miss the band edges. Their part of r doesn't rest on the vibrations, and in its own best directions reaches 9.76 pm/V. Their refractive index at low frequency is 2.881 for light polarised along a, 2.784 along b and 2.927 along c."]}, "run_times": {"this_property": ["r²SCAN DFPT Raman tensors and χ⁽²⁾ with their ground state (8 atoms, 4×4×4 k-mesh, 7×7×7 k-mesh for the density and further k-points of its own for the field's response): 3.5 min on 16 vCPUs (Intel Xeon).", "r²SCAN DFPT Γ-point phonons, permittivity and Born charges with their ground state (8 atoms, 6×6×6 k-mesh, further k-points of its own for the field's response): 2.0 min on 16 vCPUs (Intel Xeon).", "Together these used 87 vCPU-minutes."]}}